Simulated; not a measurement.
{"formula": "Nb2FePdSn2", "space_group": "I-42d", "property": "Bader charges", "method": {"name": "r²SCAN, with Bader's analysis of the density", "program": "our DFT code", "known_error": "In our tests on over 100 crystals, our DFT code's and VASP's mean charges of an element differed by 0.01 e in the median, and by about 0.3 e at most, in perchlorates, where our DFT code's match a calculation with all the electrons."}, "notes": ["A Bader charge is not an oxidation state: in a salt it's usually smaller, and in an alloy it also counts how the atoms share the space.", "Our own script averages the atoms' charges, and gives any maximum of the density on a bond between two like atoms of a non-metal or metalloid to those atoms.", "The values leave out spin–orbit coupling.", "The remaining notes are on the crystal's structure and ground state.", "r²SCAN puts the magnetic metals Cr, Fe and Co too low in energy beside many of their compounds, so one that has been made can seem unstable, most of all where that element is among its competing phases.", "In an intermetallic compound, boride, carbide or silicide of a transition metal, the gap in r²SCAN can be too wide as well as too narrow."], "values": {"mean_charges_e": {"Nb": 1.14, "Fe": -0.85, "Pd": -1.34, "Sn": -0.05}, "mean_basin_volumes_Å3": {"Nb": 16.1, "Fe": 15.6, "Pd": 21.0, "Sn": 21.8}}, "structure": {"cell": {"a": 6.101, "c": 12.091}, "sites": [["Nb", "8d", 0.2289, 0.25, 0.125], ["Fe", "4a", 0, 0, 0], ["Pd", "4b", 0, 0, 0.5], ["Sn", "8d", 0.7554, 0.25, 0.125]], "relaxed_in": "r²SCAN", "starting_structure": "a calculated one from the Open Quantum Materials Database"}, "ground_state": {"method": "r²SCAN", "program": "our DFT code", "energy_above_hull_meV_per_atom": 48, "magnetic_order": "none"}, "run_times": {"this_property": ["Our DFT code, r²SCAN single point with Bader charges (12 atoms, 200 k-points): 55 s on 4 vCPUs (AMD EPYC)."]}}